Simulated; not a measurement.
{"formula": "SnGeTe2", "space_group": "R3m", "property": "surface energy and band edges", "of": {"face": "(0 1 -1 5)", "terminations": ["Ge, with Te at 0.13 Å beneath it as cut", "SnTe, with Te at 0.21 Å beneath it as cut"]}, "method": {"name": "r²SCAN+rVV10 on a slab", "program": "dft"}, "notes": ["The cut breaks 4.7 Ge–Te (2.81 to 3.26 Å) and 2.3 Sn–Te (2.96 Å) bonds per nm², for the two new faces together.", "The slab's two sides differ, so its energy and stress are their means, and any pair of numbers is in the order of the terminations.", "The slab is bare and stoichiometric. A learned potential (PET-OMat) chose its cut.", "The values leave out spin–orbit coupling.", "The remaining notes are on the crystal's structure and ground state.", "With spin–orbit coupling a gap in r²SCAN+rVV10 is usually too narrow, so it needn't be nearer the real one than the gap without."], "caution": "Some of these results are doubtful; see the notes after them.", "values": {"mean_surface_energy_J_per_m2": null, "ionisation_energy_eV": null, "electron_affinity_eV": null}, "structure": {"cell": {"a": 4.184, "c": 24.708}, "sites": [["Sn", "3a", 0, 0, 0], ["Ge", "3a", 0, 0, 0.1752], ["Te", "3a", 0, 0, 0.5974], ["Te", "3a", 0, 0, 0.7841]], "relaxed_in": "r²SCAN+rVV10", "starting_structure": "a calculated one from the Alexandria database", "slab": {"atoms": 28, "thickness_A": 20.5, "surface_cell": {"a": 4.18, "b": 10.42, "gamma": 78.4}}}, "ground_state": {"method": "r²SCAN+rVV10", "program": "dft", "energy_above_hull_meV_per_atom": 63, "magnetic_order": "none"}, "notes_on_the_results": {"notes": ["As cut, the slab seems to have an electric field inside, from a polar cut or from charge that passes between its sides, and it wasn't relaxed. Another termination of this face needn't have one. Such a field tilts a slab's levels, and makes its energy depend on its thickness. So its figures are unreliable, and none is given as a value.", "The remaining notes are on the crystal's structure and ground state.", "Another structure of this formula, one from Alexandria in space group R-3m, lies 27 meV per atom below the crystal.", "In r²SCAN+rVV10, a gap as narrow as this crystal's is often half the real one, or less."], "on_the_method": {"known_error": "None applies, since it gives no value."}}, "run_times": {"this_property": ["The learned potential PET-OMat, first guess at the structure, which DFT may not use (4 atoms): 12 s on 4 vCPUs (AMD EPYC).", "The learned potential PET-OMat, screening and relaxations of candidate slabs, 6 runs (at most 128 atoms): from 32 s (1 face) to 2.8 min (12 faces) on 16 vCPUs, summing to 7.1 min.", "r²SCAN+rVV10 single point, 16 runs: from 13 s (4 atoms, 245 k-points) to 2.0 min (4 atoms, 1,729 k-points) on 4 vCPUs (AMD EPYC), summing to 11 min.", "r²SCAN+rVV10 single point, 33 runs: from 14 s (12 atoms, 169 k-points, cell with vacuum) to 4.5 min (56 atoms, 42 k-points, cell with vacuum) on 16 vCPUs, summing to 50 min.", "r²SCAN+rVV10 relaxation in a fixed cell, 3 runs (cell with vacuum): from 51 s (28 atoms, 18 k-points, 6 steps) to 78 s (28 atoms, 36 k-points, 6 steps) on 16 vCPUs (AMD EPYC), summing to 3.1 min.", "r²SCAN+rVV10 single point with band energies (28 atoms, 78 k-points, bands at 21 k-points, cell with vacuum): 1.7 min on 16 vCPUs (AMD EPYC).", "r²SCAN+rVV10 single point with band energies (4 atoms, 196 k-points, bands at 1 k-point): 8 s on 4 vCPUs (AMD EPYC).", "HSE06 single point with band energies (4 atoms, 196 k-points, bands at 7 k-points): 33 s on 16 vCPUs (AMD EPYC).", "HSE06 single point (20 atoms, 15 k-points, cell with vacuum): 12 min on 16 vCPUs (AMD EPYC).", "Together these used 21 vCPU-hours.", "These runs were for 13 cuts of its faces together."]}}